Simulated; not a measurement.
{"material": "Al₀.₆₂₅Ga₀.₃₇₅N/In₀.₀₆₂₅Al₀.₃₇₅Ga₀.₅₆₂₅N on GaN(0001)", "family": "junctions of wurtzite nitrides and oxides", "design": {"substrate": "GaN", "face": "0001", "first": "Al0.625Ga0.375N", "second": "In0.0625Al0.375Ga0.5625N"}, "junction": "Al₀.₆₂₅Ga₀.₃₇₅N/In₀.₀₆₂₅Al₀.₃₇₅Ga₀.₅₆₂₅N on GaN(0001)", "substrate": "GaN", "face": "0001", "method": "VASP. Each layer is strained to the substrate's lattice and relaxed in r²SCAN+rVV10. Its band edges are HSE06's, plus the shift that spin–orbit coupling gives the valence edge in r²SCAN. A superlattice of the two, relaxed in r²SCAN, lines them up. An alloy's conduction edge is the centre of its lowest unfolded valley.", "check_against_measurements": {"summary": "Against ten measured wurtzite junctions, all with GaN or ZnO as one side, changes in the barrier for holes were worse than predicting none. That comes from ScAlN on GaN, which missed a second-hand value (Jin et al., 2020, as quoted by Lonergan et al., 2026) by 0.79 eV. Our DFT code gives the same barrier within 0.01, and the cause is unchecked. Scandium was left out of these rules after that was seen. The other nine missed by 0.07 on average, where their measured barriers average only 0.11 and none is over 0.25, so they miss the bar too. Of four barriers for electrons, two came out at about half the measured value, and one at over twice it. Larger barriers are unchecked, and the gaps weren't scored.", "properties": {"barrier for electrons": {"bar": "missed, with only four measured junctions against the six needed, which were 0.18 eV off on barriers that average 0.33", "least_change_taken_as_resolved": "0.35 eV"}, "barrier for holes": {"bar": "missed, with an error in a change of 0.25 eV, or 0.09 without one junction with scandium, where predicting no change has 0.17 and the bar is half of that", "least_change_taken_as_resolved": "0.35 eV"}}, "failed": {"barrier for holes, counting one junction with scandium, which was then left out of the family": "an error in a change of 0.25 eV, against a bar of 0.09 and 0.17 for predicting no change"}}, "limits": "The atoms are at rest and the interfaces abrupt. Each layer is taken as coherent and uniform, whether or not it could be grown so. This method's gaps are mostly too small, by up to about 0.3 eV in cubic III–V compounds, 0.5 in cubic II–VI ones and 0.9 in ZnO, so it can close a narrow gap that is really open. On this polar face the layers' polarisation gives them fields. The barriers are the steps at the interfaces, without those. An alloy's small cell can split its top valence bands without any strain, which lifts its valence edge. The small cell also mixes the valleys, so the conduction edge can lie 0.3 eV above the cell's lowest level, and is then uncertain by about 0.1. The line-up is the mean over two cuts of the alloy's cell, of which the first is shown.", "definition": "A barrier is the step in energy that a carrier meets in passing from the first layer into the second, as the mean of the superlattice's two interfaces. For electrons it is the second layer's conduction edge less the first's, and for holes the first layer's valence edge less the second's.", "barriers_eV": {"HSE06": {"electrons": -0.488, "holes": -0.158}, "HSE06 with spin–orbit coupling": {"electrons": -0.488, "holes": -0.158}}, "alignment_as_calculated": "of type I, with both carriers in the second layer, though its smaller barrier is near enough to zero for the method's error to change the type", "fields_along_0001_in_the_superlattices_layers_MV_per_cm": [1.8, -2.0], "first_layer": {"material": "Al0.625Ga0.375N", "cell": "one special quasirandom structure of 32 atoms", "unstrained_a_by_Vegards_law_A": 3.132, "mean_strain_in_plane_percent": 1.6, "strain_along_growth_axis_percent": -0.67, "mean_tensile_stress_in_plane_GPa": 7.4, "mean_bond_lengths_A": {"Al–N": 1.909, "Ga–N": 1.958}, "band_gap_eV": {"HSE06": 4.31, "HSE06 with spin–orbit coupling": 4.31}, "HSE06_valleys_above_conduction_edge_eV": {"Γ": [0.0], "U": [1.48, 1.5, 1.48], "K": [2.02], "M": [2.07, 2.17, 2.07]}, "r2SCAN_splitting_of_top_two_valence_bands_by_strain_and_the_cells_low_symmetry_eV": 0.2, "structure_before_relaxing": {"cell_A": [[6.364, 0.0, 0.0], [-3.182, 5.511, 0.0], [0.0, 0.0, 10.002]], "symbols": ["Al", "N", "Al", "N", "Al", "N", "Ga", "N", "Al", "N", "Ga", "N", "Ga", "N", "Al", "N", "Al", "N", "Al", "N", "Al", "N", "Ga", "N", "Al", "N", "Ga", "N", "Ga", "N", "Al", "N"], "positions_A": [[0.0, 1.837, 1.25], [0.0, 1.837, 3.126], [1.591, 0.919, 3.751], [1.591, 0.919, 0.625], [0.0, 1.837, 6.252], [0.0, 1.837, 8.127], [1.591, 0.919, 8.752], [1.591, 0.919, 5.626], [-1.591, 4.593, 1.25], [-1.591, 4.593, 3.126], [0.0, 3.674, 3.751], [0.0, 3.674, 0.625], [-1.591, 4.593, 6.252], [-1.591, 4.593, 8.127], [0.0, 3.674, 8.752], [0.0, 3.674, 5.626], [3.182, 1.837, 1.25], [3.182, 1.837, 3.126], [4.773, 0.919, 3.751], [4.773, 0.919, 0.625], [3.182, 1.837, 6.252], [3.182, 1.837, 8.127], [4.773, 0.919, 8.752], [4.773, 0.919, 5.626], [1.591, 4.593, 1.25], [1.591, 4.593, 3.126], [3.182, 3.674, 3.751], [3.182, 3.674, 0.625], [1.591, 4.593, 6.252], [1.591, 4.593, 8.127], [3.182, 3.674, 8.752], [3.182, 3.674, 5.626]]}, "structure_after_relaxing": {"cell_A": [[6.364, 0.0, 0.0], [-3.182, 5.511, 0.0], [0.0, 0.0, 10.031]], "symbols": ["Al", "N", "Al", "N", "Al", "N", "Ga", "N", "Al", "N", "Ga", "N", "Ga", "N", "Al", "N", "Al", "N", "Al", "N", "Al", "N", "Ga", "N", "Al", "N", "Ga", "N", "Ga", "N", "Al", "N"], "positions_A": [[0.0, 1.837, 1.245], [0.0, 1.796, 3.141], [1.591, 0.921, 3.728], [1.591, 0.924, 0.697], [-0.0, 1.832, 6.235], [-0.0, 1.876, 8.135], [1.591, 0.928, 8.77], [1.591, 0.957, 5.64], [-1.591, 4.59, 1.218], [-1.591, 4.634, 3.114], [-0.0, 3.675, 3.722], [0.0, 3.665, 0.653], [-1.591, 4.598, 6.261], [-1.591, 4.555, 8.224], [0.0, 3.667, 8.777], [0.0, 3.638, 5.671], [3.182, 1.837, 1.245], [3.182, 1.796, 3.141], [4.773, 0.921, 3.727], [4.773, 0.924, 0.697], [3.182, 1.832, 6.235], [3.182, 1.876, 8.135], [4.773, 0.928, 8.77], [4.773, 0.957, 5.64], [1.591, 4.59, 1.218], [1.591, 4.634, 3.114], [3.182, 3.675, 3.722], [3.182, 3.665, 0.653], [1.591, 4.598, 6.261], [1.591, 4.555, 8.224], [3.182, 3.667, 8.777], [3.182, 3.638, 5.671]]}}, "second_layer": {"material": "In0.0625Al0.375Ga0.5625N", "cell": "one special quasirandom structure of 32 atoms", "unstrained_a_by_Vegards_law_A": 3.174, "mean_strain_in_plane_percent": 0.25, "strain_along_growth_axis_percent": 0.04, "mean_tensile_stress_in_plane_GPa": 1.2, "mean_bond_lengths_A": {"Al–N": 1.903, "Ga–N": 1.952, "In–N": 2.093}, "band_gap_eV": {"HSE06": 3.665, "HSE06 with spin–orbit coupling": 3.664}, "HSE06_valleys_above_conduction_edge_eV": {"Γ": [0.0], "U": [1.84, 1.86, 1.84], "K": [2.49], "M": [2.62, 2.73, 2.62]}, "r2SCAN_splitting_of_top_two_valence_bands_by_strain_and_the_cells_low_symmetry_eV": 0.058, "structure_before_relaxing": {"cell_A": [[6.364, 0.0, 0.0], [-3.182, 5.511, 0.0], [0.0, 0.0, 10.254]], "symbols": ["Al", "N", "Ga", "N", "Ga", "N", "Al", "N", "Ga", "N", "Al", "N", "Ga", "N", "Ga", "N", "Al", "N", "Ga", "N", "Ga", "N", "Al", "N", "Ga", "N", "Al", "N", "Ga", "N", "In", "N"], "positions_A": [[0.0, 1.837, 1.282], [0.0, 1.837, 3.205], [1.591, 0.919, 3.845], [1.591, 0.919, 0.641], [0.0, 1.837, 6.409], [0.0, 1.837, 8.332], [1.591, 0.919, 8.973], [1.591, 0.919, 5.768], [-1.591, 4.593, 1.282], [-1.591, 4.593, 3.205], [0.0, 3.674, 3.845], [0.0, 3.674, 0.641], [-1.591, 4.593, 6.409], [-1.591, 4.593, 8.332], [0.0, 3.674, 8.973], [0.0, 3.674, 5.768], [3.182, 1.837, 1.282], [3.182, 1.837, 3.205], [4.773, 0.919, 3.845], [4.773, 0.919, 0.641], [3.182, 1.837, 6.409], [3.182, 1.837, 8.332], [4.773, 0.919, 8.973], [4.773, 0.919, 5.768], [1.591, 4.593, 1.282], [1.591, 4.593, 3.205], [3.182, 3.674, 3.845], [3.182, 3.674, 0.641], [1.591, 4.593, 6.409], [1.591, 4.593, 8.332], [3.182, 3.674, 8.973], [3.182, 3.674, 5.768]]}, "structure_after_relaxing": {"cell_A": [[6.364, 0.0, 0.0], [-3.182, 5.511, 0.0], [0.0, 0.0, 10.274]], "symbols": ["Al", "N", "Ga", "N", "Ga", "N", "Al", "N", "Ga", "N", "Al", "N", "Ga", "N", "Ga", "N", "Al", "N", "Ga", "N", "Ga", "N", "Al", "N", "Ga", "N", "Al", "N", "Ga", "N", "In", "N"], "positions_A": [[-0.0, 1.833, 1.249], [-0.0, 1.875, 3.152], [1.583, 0.929, 3.827], [1.596, 0.956, 0.64], [0.0, 1.836, 6.43], [-0.0, 1.796, 8.406], [1.604, 0.918, 8.987], [1.581, 0.928, 5.766], [-1.575, 4.607, 1.328], [-1.583, 4.557, 3.281], [-0.0, 3.658, 3.831], [-0.0, 3.643, 0.67], [-1.576, 4.596, 6.367], [-1.496, 4.692, 8.31], [-0.0, 3.686, 8.982], [0.0, 3.651, 5.724], [3.182, 1.819, 1.302], [3.182, 1.86, 3.194], [4.781, 0.929, 3.827], [4.768, 0.956, 0.64], [3.182, 1.819, 6.398], [3.182, 1.694, 8.345], [4.76, 0.918, 8.987], [4.783, 0.928, 5.766], [1.575, 4.607, 1.328], [1.583, 4.557, 3.281], [3.182, 3.662, 3.826], [3.182, 3.64, 0.839], [1.576, 4.596, 6.367], [1.496, 4.692, 8.31], [3.182, 3.679, 9.0], [3.182, 3.664, 5.743]]}}, "superlattice_before_relaxing": {"cell_A": [[6.364, 0.0, 0.0], [-3.182, 5.511, 0.0], [0.0, 0.0, 30.456]], "symbols": ["Al", "N", "Al", "N", "Al", "N", "Ga", "N", "Al", "N", "Ga", "N", "Ga", "N", "Al", "N", "Al", "N", "Al", "N", "Al", "N", "Ga", "N", "Al", "N", "Ga", "N", "Ga", "N", "Al", "N", "Al", "N", "Al", "N", "Al", "N", "Ga", "N", "Al", "N", "Al", "N", "Al", "N", "Ga", "N", "Al", "N", "Ga", "N", "Ga", "N", "Al", "N", "Ga", "N", "Al", "N", "Ga", "N", "Ga", "N", "Al", "N", "Ga", "N", "Ga", "N", "Al", "N", "Ga", "N", "Al", "N", "Ga", "N", "In", "N", "Al", "N", "Ga", "N", "Ga", "N", "Al", "N", "Al", "N", "Ga", "N", "Ga", "N", "Al", "N"], "positions_A": [[0.0, 1.837, 1.245], [0.0, 1.796, 3.141], [1.591, 0.921, 3.728], [1.591, 0.924, 0.697], [0.0, 1.832, 6.235], [-0.0, 1.876, 8.135], [1.591, 0.928, 8.77], [1.591, 0.957, 5.64], [-1.591, 4.59, 1.218], [-1.591, 4.634, 3.114], [-0.0, 3.675, 3.722], [0.0, 3.665, 0.653], [-1.591, 4.598, 6.261], [-1.591, 4.555, 8.224], [0.0, 3.667, 8.777], [0.0, 3.638, 5.671], [3.182, 1.837, 1.245], [3.182, 1.796, 3.141], [4.773, 0.921, 3.727], [4.773, 0.924, 0.697], [3.182, 1.832, 6.235], [3.182, 1.876, 8.135], [4.773, 0.928, 8.77], [4.773, 0.957, 5.64], [1.591, 4.59, 1.218], [1.591, 4.634, 3.114], [3.182, 3.675, 3.722], [3.182, 3.665, 0.653], [1.591, 4.598, 6.261], [1.591, 4.555, 8.224], [3.182, 3.667, 8.777], [3.182, 3.638, 5.671], [0.0, 1.837, 11.276], [0.0, 1.796, 13.172], [1.591, 0.921, 13.758], [1.591, 0.924, 10.727], [-1.591, 4.59, 11.249], [-1.591, 4.634, 13.144], [-0.0, 3.675, 13.753], [0.0, 3.665, 10.684], [3.182, 1.837, 11.276], [3.182, 1.796, 13.172], [4.773, 0.921, 13.758], [4.773, 0.924, 10.727], [1.591, 4.59, 11.249], [1.591, 4.634, 13.144], [3.182, 3.675, 13.753], [3.182, 3.665, 10.684], [-0.0, 1.833, 16.295], [-0.0, 1.875, 18.198], [1.583, 0.929, 18.873], [1.596, 0.956, 15.686], [0.0, 1.836, 21.476], [0.0, 1.796, 23.452], [1.604, 0.918, 24.033], [1.581, 0.928, 20.812], [-1.575, 4.607, 16.374], [-1.583, 4.557, 18.327], [0.0, 3.658, 18.877], [0.0, 3.643, 15.716], [-1.576, 4.596, 21.413], [-1.496, 4.692, 23.356], [-0.0, 3.686, 24.028], [0.0, 3.651, 20.77], [3.182, 1.819, 16.348], [3.182, 1.86, 18.24], [4.781, 0.929, 18.873], [4.768, 0.956, 15.686], [3.182, 1.819, 21.445], [3.182, 1.694, 23.391], [4.76, 0.918, 24.033], [4.783, 0.928, 20.812], [1.575, 4.607, 16.374], [1.583, 4.557, 18.327], [3.182, 3.662, 18.872], [3.182, 3.64, 15.885], [1.576, 4.596, 21.413], [1.496, 4.692, 23.356], [3.182, 3.679, 24.046], [3.182, 3.664, 20.789], [-0.0, 1.833, 26.569], [-0.0, 1.875, 28.471], [1.583, 0.929, 29.147], [1.596, 0.956, 25.96], [-1.575, 4.607, 26.648], [-1.583, 4.557, 28.6], [0.0, 3.658, 29.15], [0.0, 3.643, 25.99], [3.182, 1.819, 26.622], [3.182, 1.86, 28.514], [4.781, 0.929, 29.147], [4.768, 0.956, 25.96], [1.575, 4.607, 26.648], [1.583, 4.557, 28.6], [3.182, 3.662, 29.146], [3.182, 3.64, 26.158]]}, "superlattice_after_relaxing": {"cell_A": [[6.364, 0.0, 0.0], [-3.182, 5.511, 0.0], [0.0, 0.0, 30.456]], "symbols": ["Al", "N", "Al", "N", "Al", "N", "Ga", "N", "Al", "N", "Ga", "N", "Ga", "N", "Al", "N", "Al", "N", "Al", "N", "Al", "N", "Ga", "N", "Al", "N", "Ga", "N", "Ga", "N", "Al", "N", "Al", "N", "Al", "N", "Al", "N", "Ga", "N", "Al", "N", "Al", "N", "Al", "N", "Ga", "N", "Al", "N", "Ga", "N", "Ga", "N", "Al", "N", "Ga", "N", "Al", "N", "Ga", "N", "Ga", "N", "Al", "N", "Ga", "N", "Ga", "N", "Al", "N", "Ga", "N", "Al", "N", "Ga", "N", "In", "N", "Al", "N", "Ga", "N", "Ga", "N", "Al", "N", "Al", "N", "Ga", "N", "Ga", "N", "Al", "N"], "positions_A": [[0.0, 1.835, 1.232], [0.0, 1.794, 3.127], [1.592, 0.919, 3.719], [1.588, 0.923, 0.672], [-0.0, 1.831, 6.236], [-0.0, 1.876, 8.139], [1.591, 0.928, 8.783], [1.591, 0.955, 5.633], [-1.593, 4.587, 1.198], [-1.591, 4.632, 3.096], [0.0, 3.673, 3.714], [0.0, 3.66, 0.629], [-1.591, 4.596, 6.264], [-1.591, 4.553, 8.23], [-0.0, 3.665, 8.791], [-0.0, 3.637, 5.665], [3.182, 1.836, 1.222], [3.182, 1.794, 3.121], [4.772, 0.919, 3.719], [4.776, 0.923, 0.672], [3.182, 1.831, 6.236], [3.182, 1.875, 8.138], [4.773, 0.928, 8.783], [4.773, 0.955, 5.633], [1.593, 4.587, 1.198], [1.591, 4.632, 3.096], [3.182, 3.672, 3.713], [3.182, 3.664, 0.617], [1.591, 4.596, 6.264], [1.591, 4.553, 8.23], [3.182, 3.665, 8.79], [3.182, 3.637, 5.665], [-0.0, 1.836, 11.299], [-0.0, 1.795, 13.195], [1.591, 0.92, 13.791], [1.591, 0.923, 10.742], [-1.591, 4.59, 11.271], [-1.592, 4.633, 13.167], [-0.0, 3.674, 13.785], [-0.0, 3.665, 10.699], [3.182, 1.836, 11.297], [3.182, 1.795, 13.194], [4.773, 0.92, 13.791], [4.773, 0.923, 10.742], [1.591, 4.59, 11.271], [1.592, 4.633, 13.167], [3.182, 3.673, 13.781], [3.182, 3.665, 10.698], [-0.0, 1.832, 16.305], [0.0, 1.877, 18.202], [1.587, 0.93, 18.848], [1.591, 0.956, 15.702], [0.0, 1.838, 21.46], [0.0, 1.797, 23.451], [1.603, 0.92, 24.036], [1.584, 0.93, 20.8], [-1.593, 4.596, 16.335], [-1.593, 4.554, 18.303], [-0.0, 3.663, 18.855], [-0.0, 3.639, 15.734], [-1.574, 4.6, 21.408], [-1.496, 4.695, 23.361], [0.0, 3.686, 24.029], [-0.0, 3.658, 20.759], [3.182, 1.833, 16.309], [3.182, 1.879, 18.214], [4.777, 0.93, 18.848], [4.772, 0.955, 15.702], [3.182, 1.82, 21.438], [3.182, 1.696, 23.395], [4.761, 0.92, 24.036], [4.78, 0.93, 20.8], [1.593, 4.596, 16.335], [1.593, 4.554, 18.303], [3.182, 3.667, 18.871], [3.182, 3.637, 15.734], [1.574, 4.6, 21.408], [1.496, 4.695, 23.361], [3.182, 3.681, 24.047], [3.182, 3.667, 20.791], [0.0, 1.835, 26.587], [0.0, 1.876, 28.501], [1.587, 0.927, 29.172], [1.595, 0.959, 25.974], [-1.575, 4.608, 26.656], [-1.582, 4.557, 28.619], [0.0, 3.663, 29.179], [0.0, 3.643, 26.002], [3.182, 1.82, 26.633], [3.182, 1.859, 28.532], [4.777, 0.927, 29.172], [4.769, 0.959, 25.974], [1.575, 4.608, 26.656], [1.582, 4.557, 28.619], [3.182, 3.663, 29.157], [3.182, 3.641, 26.17]]}, "run_times": ["r²SCAN+rVV10 relaxation of a strained layer in VASP, 2 runs (32 atoms): 1,132 to 1,197 s each on 16 vCPUs (AMD EPYC, Intel Xeon).", "r²SCAN and HSE06 levels of a strained layer in VASP, 2 runs (32 atoms): 1,579 to 1,688 s each on 16 vCPUs (AMD EPYC).", "r²SCAN levels of a strained layer, without and with spin–orbit coupling, in VASP, 2 runs (32 atoms): 682 to 943 s each on 16 vCPUs (AMD EPYC, Intel Xeon).", "r²SCAN relaxation of the superlattice in VASP, 2 runs (96 atoms): 2,406 to 6,156 s each on 60 vCPUs (AMD EPYC)."]}